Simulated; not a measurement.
{"material": "MoTeSe on Mo₀.₂₅W₀.₇₅S₂", "family": "stacked monolayers of transition-metal dichalcogenides", "design": {"first": "Mo0.25W0.75S2", "second": "MoTeSe"}, "what": "The band offsets of one monolayer on another. The barrier for an electron is the second sheet's conduction edge less the first's, and for a hole the first's valence edge less the second's. Where a sheet's two faces are of different elements, the one named last faces the other sheet. A polar sheet's free structure may be given either way up. No sheet's stability was tested. Structures are Cartesian, in Å.", "method": "Each free sheet is relaxed in r²SCAN+rVV10 within its structure type, after a rough relaxation in PBEsol. Its band edges against the vacuum are HSE06's, with r²SCAN's shift by spin–orbit coupling. A slightly strained common cell, relaxed in r²SCAN+rVV10, adds the dipole that joining makes. It stands for a twisted or incommensurate stack, on which the spacing and binding depend. The sheets' mixing of states and screening of each other are left out, as are excitons, and an alloy is one ordered cell. All is in VASP, without spin polarisation.", "check_against_measurements": {"summary": "Five measured barriers for electrons, all between dichalcogenides of Mo, W or Pt, were missed by 0.07 eV on average, and the difference between two that share a sheet by 0.13 eV, against 0.29 for predicting no change. Three are differences of excitons' energies that neglect their binding, so are probably too small (Baranowski 2017, Catanzaro 2023, Zhao 2024), one is converted from a valence offset (Li 2021, with Goryca 2019's gaps), and the only one from tunnelling spectra was missed by 0.26 eV (Zhang 2025). No polar sheet, no sheet of Zr, Hf or Pd, and no gap or binding energy was checked.", "properties": {"barrier for electrons": {"bar": "missed, with only five measured junctions and four independent changes, where it asks for six of each (their error in a change was 0.13 eV, against 0.29 for predicting none)", "least_change_taken_as_resolved": "0.3 eV"}}, "failed": {"barrier for holes": "an error in a change of 1.12 eV, against a bar of 0.35 and 1.07 for predicting no change, mostly through three doubtful measurements among nine"}}, "caution": "Some of these results are doubtful; see the notes after them.", "first": {"name": "Mo0.25W0.75S2", "formula": "MoW3S8", "structure_type": "trigonal prisms, with the metals ordered in a 2×2 cell", "edges_against_the_facing_vacuum_eV": {"r2SCAN": {"valence": -5.96, "conduction": -4.065}, "HSE06": {"valence": -6.17, "conduction": -3.912}, "HSE06_with_spin_orbit_shift": {"valence": -5.996, "conduction": -3.948}}, "edges_in_this_cell's_zone": ["K", "K"], "gap_eV": 2.048, "least_direct_gap_eV": 2.048, "vacuum_rise_from_far_to_facing_side_eV": -0.0, "before_relaxing": {"symbols": ["S", "Mo", "S", "S", "W", "S", "S", "W", "S", "S", "W", "S"], "cell": [[6.3142, 0.0, 0.0], [-3.1571, 5.468258, 0.0], [0.0, 0.0, 17.153204]], "positions": [[-0.0, 1.822753, 7.0], [0.0, 0.0, 8.576602], [-0.0, 1.822753, 10.153204], [-1.57855, 4.556881, 7.0], [-1.57855, 2.734129, 8.576602], [-1.57855, 4.556881, 10.153204], [3.1571, 1.822753, 7.0], [3.1571, 0.0, 8.576602], [3.1571, 1.822753, 10.153204], [1.57855, 4.556881, 7.0], [1.57855, 2.734129, 8.576602], [1.57855, 4.556881, 10.153204]]}, "relaxed": {"symbols": ["S", "Mo", "S", "S", "W", "S", "S", "W", "S", "S", "W", "S"], "cell": [[6.348721, 0.0, 0.0], [-3.17436, 5.498154, 0.0], [0.0, 0.0, 17.122658]], "positions": [[-0.0, 1.835131, 7.0], [-0.0, 0.0, 8.561329], [-0.0, 1.835131, 10.122658], [-1.58509, 4.580588, 7.0], [-1.58176, 2.752206, 8.561329], [-1.58509, 4.580588, 10.122658], [3.17436, 1.832718, 7.002283], [-0.0, 5.491895, 8.561329], [3.17436, 1.832718, 10.120376], [1.58509, 4.580588, 7.0], [1.58176, 2.752206, 8.561329], [1.58509, 4.580588, 10.122658]]}}, "second": {"name": "MoTeSe", "formula": "MoTeSe", "structure_type": "trigonal prisms, like MoS₂", "edges_against_the_facing_vacuum_eV": {"r2SCAN": {"valence": -5.721, "conduction": -4.343}, "HSE06": {"valence": -5.924, "conduction": -4.208}, "HSE06_with_spin_orbit_shift": {"valence": -5.808, "conduction": -4.215}}, "edges_in_this_cell's_zone": ["K", "K"], "gap_eV": 1.592, "least_direct_gap_eV": 1.592, "vacuum_rise_from_far_to_facing_side_eV": 0.82, "before_relaxing": {"symbols": ["Se", "Mo", "Te"], "cell": [[3.3536, 0.0, 0.0], [-1.6768, 2.904303, 0.0], [0.0, 0.0, 17.613473]], "positions": [[-0.0, 1.936202, 7.0], [0.0, 0.0, 8.674731], [-0.0, 1.936202, 10.613473]]}, "relaxed": {"symbols": ["Se", "Mo", "Te"], "cell": [[3.423682, 0.0, 0.0], [-1.711841, 2.964995, 0.0], [0.0, 0.0, 17.458476]], "positions": [[-0.0, 1.976664, 7.0], [-0.0, 0.0, 8.606471], [-0.0, 1.976664, 10.458476]]}}, "alignment": "type I, with both carriers lowest in MoTeSe", "barriers_from_first_into_second_eV": {"electron": -0.249, "hole": -0.206}, "stack": {"principal_strains": [[-0.0138, -0.0138], [0.0144, 0.0144]], "spacing_A": 3.469, "rigid_binding_meV_per_A2": 17.59, "rise_of_second_sheet_by_the_dipole_eV": 0.018, "before_relaxing": {"symbols": ["S", "Mo", "S", "S", "W", "S", "S", "W", "S", "S", "W", "S", "S", "Mo", "S", "S", "W", "S", "S", "W", "S", "S", "W", "S", "S", "Mo", "S", "S", "W", "S", "S", "W", "S", "S", "W", "S", "S", "Mo", "S", "S", "W", "S", "S", "W", "S", "S", "W", "S", "Se", "Mo", "Te", "Se", "Mo", "Te", "Se", "Mo", "Te", "Se", "Mo", "Te", "Se", "Mo", "Te", "Se", "Mo", "Te", "Se", "Mo", "Te", "Se", "Mo", "Te", "Se", "Mo", "Te", "Se", "Mo", "Te", "Se", "Mo", "Te", "Se", "Mo", "Te", "Se", "Mo", "Te"], "cell": [[12.522097, 0.0, 0.0], [-6.261048, 10.844453, 0.0], [0.0, 0.0, 23.920134]], "positions": [[-0.0, 1.809789, 7.0], [0.0, 0.0, 8.561329], [-0.0, 1.809789, 10.122658], [-1.563201, 4.517332, 7.0], [-1.559917, 2.714199, 8.561329], [-1.563201, 4.517332, 10.122658], [3.130524, 1.807409, 7.002283], [-0.0, 5.416054, 8.561329], [3.130524, 1.807409, 10.120376], [1.5632, 4.517332, 7.0], [1.559916, 2.714199, 8.561329], [1.5632, 4.517332, 10.122658], [-3.130524, 7.232015, 7.0], [-3.130524, 5.422227, 8.561329], [-3.130524, 7.232015, 10.122658], [-4.693725, 9.939558, 7.0], [-4.690441, 8.136426, 8.561329], [-4.693725, 9.939558, 10.122658], [-1e-06, 7.229635, 7.002283], [-3.130525, 10.838281, 8.561329], [-1e-06, 7.229635, 10.120376], [-1.567324, 9.939558, 7.0], [-1.570608, 8.136426, 8.561329], [-1.567324, 9.939558, 10.122658], [6.261048, 1.809789, 7.0], [6.261048, 0.0, 8.561329], [6.261048, 1.809789, 10.122658], [4.697847, 4.517332, 7.0], [4.701131, 2.714199, 8.561329], [4.697847, 4.517332, 10.122658], [9.391572, 1.807409, 7.002283], [6.261048, 5.416054, 8.561329], [9.391572, 1.807409, 10.120376], [7.824249, 4.517332, 7.0], [7.820965, 2.714199, 8.561329], [7.824249, 4.517332, 10.122658], [3.130524, 7.232015, 7.0], [3.130524, 5.422227, 8.561329], [3.130524, 7.232015, 10.122658], [1.567323, 9.939558, 7.0], [1.570607, 8.136426, 8.561329], [1.567323, 9.939558, 10.122658], [6.261048, 7.229635, 7.002283], [3.130524, 10.838281, 8.561329], [6.261048, 7.229635, 10.120376], [4.693724, 9.939558, 7.0], [4.690441, 8.136426, 8.561329], [4.693724, 9.939558, 10.122658], [7.052667, 5.731257, 13.461658], [7.534287, 7.677698, 15.068129], [7.052667, 5.731257, 16.920134], [8.015905, 2.394503, 13.461658], [8.497525, 4.340944, 15.068129], [8.015905, 2.394503, 16.920134], [2.718095, 9.902201, 13.461658], [9.460763, 1.004189, 15.068129], [2.718095, 9.902201, 16.920134], [3.681334, 6.565446, 13.461658], [4.162953, 8.511887, 15.068129], [3.681334, 6.565446, 16.920134], [4.644572, 3.228691, 13.461658], [5.126191, 5.175132, 15.068129], [4.644572, 3.228691, 16.920134], [-0.653238, 10.73639, 13.461658], [6.089429, 1.838377, 15.068129], [-0.653238, 10.73639, 16.920134], [0.31, 7.399635, 13.461658], [0.791619, 9.346076, 15.068129], [0.31, 7.399635, 16.920134], [1.273238, 4.06288, 13.461658], [1.754857, 6.009321, 15.068129], [1.273238, 4.06288, 16.920134], [2.236476, 0.726125, 13.461658], [2.718096, 2.672566, 15.068129], [2.236476, 0.726125, 16.920134], [-3.061334, 8.233824, 13.461658], [-2.579715, 10.180265, 15.068129], [-3.061334, 8.233824, 16.920134], [-2.098096, 4.897069, 13.461658], [-1.616476, 6.84351, 15.068129], [-2.098096, 4.897069, 16.920134], [11.387239, 1.560314, 13.461658], [-0.653238, 3.506755, 15.068129], [11.387239, 1.560314, 16.920134], [6.089429, 9.068012, 13.461658], [0.31, 0.17, 15.068129], [6.089429, 9.068012, 16.920134]]}, "relaxed": {"symbols": ["S", "Mo", "S", "S", "W", "S", "S", "W", "S", "S", "W", "S", "S", "Mo", "S", "S", "W", "S", "S", "W", "S", "S", "W", "S", "S", "Mo", "S", "S", "W", "S", "S", "W", "S", "S", "W", "S", "S", "Mo", "S", "S", "W", "S", "S", "W", "S", "S", "W", "S", "Se", "Mo", "Te", "Se", "Mo", "Te", "Se", "Mo", "Te", "Se", "Mo", "Te", "Se", "Mo", "Te", "Se", "Mo", "Te", "Se", "Mo", "Te", "Se", "Mo", "Te", "Se", "Mo", "Te", "Se", "Mo", "Te", "Se", "Mo", "Te", "Se", "Mo", "Te", "Se", "Mo", "Te"], "cell": [[12.522097, 0.0, 0.0], [-6.261048, 10.844453, 0.0], [0.0, 0.0, 24.051012]], "positions": [[0.000375, 1.807163, 7.002012], [0.000316, -0.000207, 8.581782], [0.00363, 1.811053, 10.157799], [-1.565128, 4.517362, 7.000336], [-1.559051, 2.712597, 8.578857], [-1.55977, 4.514938, 10.151903], [3.131105, 1.807426, 7.004528], [0.000471, 5.415879, 8.574738], [3.132382, 1.810209, 10.157557], [1.565659, 4.518103, 7.0], [1.561291, 2.714687, 8.578869], [1.565914, 4.521331, 10.150757], [-3.131319, 7.229781, 7.001554], [-3.130068, 5.420413, 8.578769], [-3.130147, 7.226924, 10.155975], [-4.695534, 9.940478, 7.003076], [-4.690855, 8.135868, 8.581318], [-4.693539, 9.938991, 10.161492], [-0.000424, 7.23006, 7.001661], [-3.131176, 10.838964, 8.581193], [-0.002244, 7.228283, 10.146458], [-1.566297, 9.941092, 7.002098], [-1.572043, 8.135821, 8.577677], [-1.569429, 9.937862, 10.158804], [6.260981, 1.808048, 7.003279], [6.259338, 0.000195, 8.580648], [6.260322, 1.80975, 10.163277], [4.69706, 4.518391, 7.002453], [4.701455, 2.715184, 8.581248], [4.698328, 4.520596, 10.159806], [9.39136, 1.80664, 7.004877], [6.261957, 5.416675, 8.581332], [9.392525, 1.806368, 10.157729], [7.825701, 4.517671, 7.002754], [7.821608, 2.713047, 8.581631], [7.826412, 4.51494, 10.160921], [3.13102, 7.230837, 7.00109], [3.131662, 5.424076, 8.577731], [3.127089, 7.234685, 10.154608], [1.565263, 9.941342, 7.001993], [1.56914, 8.137341, 8.577022], [1.562277, 9.9397, 10.158068], [6.261256, 7.22998, 7.00508], [3.129771, 10.838136, 8.581141], [6.260686, 7.229423, 10.15785], [4.695461, 9.940733, 7.002964], [4.690641, 8.137227, 8.580544], [4.69247, 9.94054, 10.161166], [7.051201, 5.730887, 13.6227], [7.534127, 7.67777, 15.216022], [7.052873, 5.73145, 17.050374], [8.01323, 2.395863, 13.622545], [8.495705, 4.341117, 15.217735], [8.015892, 2.394585, 17.05067], [2.721411, 9.902429, 13.62464], [9.45988, 1.004837, 15.217143], [2.718293, 9.901934, 17.050175], [3.684903, 6.561001, 13.627993], [4.163901, 8.511568, 15.216459], [3.681291, 6.565334, 17.050663], [4.645526, 3.22558, 13.623622], [5.126775, 5.173689, 15.217602], [4.64439, 3.228648, 17.050728], [-0.650425, 10.739984, 13.624189], [6.0898, 1.838626, 15.218075], [-0.653181, 10.736383, 17.050713], [0.312747, 7.401315, 13.632935], [0.793004, 9.347683, 15.217937], [0.309865, 7.399642, 17.051012], [1.271212, 4.05949, 13.630714], [1.755641, 6.008469, 15.218421], [1.273106, 4.062813, 17.050721], [2.235839, 0.72496, 13.623764], [2.718523, 2.670982, 15.217412], [2.236355, 0.725976, 17.050044], [-3.060292, 8.238181, 13.626314], [-2.578848, 10.181226, 15.216959], [-3.0612, 8.233917, 17.050447], [-2.102499, 4.899113, 13.629747], [-1.617017, 6.844452, 15.218095], [-2.098133, 4.897128, 17.051012], [11.382442, 1.559762, 13.62492], [-0.654922, 3.506303, 15.217856], [11.387054, 1.560318, 17.050348], [6.090279, 9.06764, 13.622937], [0.309533, 0.169813, 15.215744], [6.089439, 9.068079, 17.049926]]}}, "notes_on_the_results": {"warnings": ["One barrier is too near zero for this method to settle the type of alignment."]}, "run_times": ["r²SCAN+rVV10 relaxation of a free sheet in VASP, on 5×5 k-points (12 atoms): 1,694 s on 16 vCPUs (AMD EPYC).", "r²SCAN and HSE06 bands of a free sheet in VASP, on 6×6 k-points (12 atoms): 238 s on 60 vCPUs (Intel Xeon).", "r²SCAN bands of a free sheet with spin–orbit coupling in VASP, on 6×6 k-points (12 atoms): 165 s on 60 vCPUs (Intel Xeon).", "r²SCAN+rVV10 relaxation of a free sheet in VASP, on 9×9 k-points (3 atoms): 276 s on 16 vCPUs (Intel Xeon).", "r²SCAN and HSE06 bands of a free sheet in VASP, on 18×18 k-points (3 atoms): 312 s on 16 vCPUs (Intel Xeon).", "r²SCAN bands of a free sheet with spin–orbit coupling in VASP, on 36×36 k-points (3 atoms): 416 s on 16 vCPUs (Intel Xeon).", "r²SCAN+rVV10 search for the stack's spacing in VASP, on 2×2 k-points (87 atoms): 2,209 s on 60 vCPUs (AMD EPYC).", "r²SCAN+rVV10 relaxation of the stack in VASP, on 2×2 k-points (87 atoms): 2,289 s on 60 vCPUs (AMD EPYC).", "r²SCAN+rVV10 energy and dipole of the stack in VASP, on 2×2 k-points (87 atoms): 1,021 s on 60 vCPUs (AMD EPYC).", "r²SCAN+rVV10 energy and dipole of the stack's lower sheet in VASP, on 2×2 k-points (48 atoms): 525 s on 60 vCPUs (Intel Xeon).", "r²SCAN+rVV10 energy and dipole of the stack's upper sheet in VASP, on 2×2 k-points (39 atoms): 748 s on 60 vCPUs (AMD EPYC)."]}